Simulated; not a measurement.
{"formula": "Cs4RbKAs2", "space_group": "P-6m2", "property": "effective masses", "method": {"name": "r²SCAN+rVV10 without spin–orbit coupling or phonons, as the bare bands' conductivity masses, averaged over each edge's carriers at 300 K", "program": "The DFT code and BoltzTraP2 26.3.1"}, "notes": ["A carrier's mass is the harmonic mean over directions.", "The distance to the next band is the least at one k-point, among the states within 0.1 eV of the edge."], "caution": "Some of these results are doubtful; see the notes after them.", "structure": {"cell": {"a": 5.971, "c": 11.353}, "sites": [["Cs", "2g", 0, 0, 0.3334], ["Cs", "2h", "1/3", "2/3", 0.1664], ["Rb", "1e", "2/3", "1/3", 0], ["K", "1f", "2/3", "1/3", 0.5], ["As", "1a", 0, 0, 0], ["As", "1d", "1/3", "2/3", 0.5]], "relaxed_in": "r²SCAN+rVV10", "starting_structure": "a calculated one from the Open Quantum Materials Database"}, "values": {"electron_mass_mₑ": 0.21, "electron_masses_by_direction_mₑ": {"in the ab plane": 0.22, "along c": 0.21}, "electron_density_of_states_mass_mₑ": 0.2, "effective_density_of_conduction_states_at_300_K_per_cm3": 2.3e+18, "conduction_bottom_at": "Γ", "distance_to_the_next_conduction_band_eV": 1.54, "hole_mass_mₑ": 2.5, "hole_masses_by_direction_mₑ": {"in the ab plane": 2.4, "along c": 2.8}, "hole_density_of_states_mass_mₑ": 4.3, "effective_density_of_valence_states_at_300_K_per_cm3": 2.2e+20, "valence_top_at": "M", "distance_to_the_next_valence_band_eV": 0.11}, "ground_state": {"method": "r²SCAN+rVV10", "program": "dft", "energy_above_hull_meV_per_atom": 1, "magnetic_order": "none"}, "notes_on_the_results": {"notes": ["The gap of these bands, 0.26 eV, is well under HSE06's with spin–orbit coupling, 0.55, so a light band's mass is probably too light.", "The remaining notes are on the crystal's structure and ground state.", "In r²SCAN+rVV10, a gap as narrow as this crystal's is often half the real one, or less."], "on_the_method": {"known_error": "These bands' gap is far from HSE06's, which our tests don't cover, and a light band's mass can then be off by a factor of two or more."}}, "run_times": {"this_property": ["r²SCAN+rVV10 single point with band energies, 3 runs (8 atoms, 81 k-points): from 9 s (bands at 13 k-points) to 19 s (bands at 20 k-points) on 4 vCPUs, summing to 46 s.", "r²SCAN+rVV10 single point with band energies, 3 runs (8 atoms, 81 k-points): from 11 s (bands at 124 k-points) to 15 s (bands at 320 k-points) on 16 vCPUs (AMD EPYC), summing to 38 s.", "BoltzTraP2, band interpolation and Boltzmann transport (8 atoms, 6 bands, 141 irreducible k-points): 7 s on 4 vCPUs (Intel Xeon).", "Together these used 14 vCPU-minutes."]}}